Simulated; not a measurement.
{"step": "AlClI3* → AlClI2* + I*", "face": "η₂-CuAl(001)", "about": "Part of a network of reactions for the thermal atomic layer deposition of CuAl on itself. The slab was cut from the crystal at rev-vdW-DF2's lattice (a = 12.064, b = 4.085, c = 6.914 Å), and is 11.3 Å thick, with its lowest 70% of atoms held and Al and Cu outermost. That cell is monoclinic, with β = 124.9°. In rev-vdW-DF2 it had the lowest surface energy of 43 endings of 6 low-index faces that aren't polar, each in its smallest cell, at chemical potentials midway between those of the film's equilibria with its two neighbouring solids. In rev-vdW-DF2's tests of this slab with Cl, CO and an adatom, a finer k-mesh than the energies' moved an energy of adsorption by up to 0.02 eV (1.6%), a wider cell (where the site was the same) by 0.01 eV (1.1%), and more held layers by 0.05 eV (3.6%), where the percentages are of those energies' mean size. The film is taken to be this form of the crystal, though it may grow in another, or be amorphous.", "method": "Plane-wave PAW DFT in our DFT code. rev-vdW-DF2 made the structures and vibrations, from starts that learned potentials proposed, and r²SCAN+rVV10, optB88-vdW and RPBE are single points on those structures. optB88-vdW is close kin to rev-vdW-DF2, so their agreement shows little, and RPBE has no dispersion, so it binds large fragments too weakly. A star marks what is adsorbed. Each fragment is alone in its cell on a clean face, where a film that grows is crowded and rough. Energies are electronic, with no zero-point energy unless they say so. The slab is Al60Cu55, with its lowest 80 atoms held, in a cell of 1.23 nm² by 27.5 Å, with a dipole correction. Its k-mesh is 2×2 shifted for structures and 3×3 shifted for energies, which are extrapolated from a Gaussian smearing of 0.2 eV. Each energy had a search for lower electronic states. rev-vdW-DF2's also tested for a magnet, and the other methods have spin only where it found one. Wavenumbers are with the slab held still, so by the reduced mass the stretch of a bond to one of its atoms is too low, by up to about half where that atom is much the lighter. Reactants and products are each at their lowest found, and apart, from runs that aren't among those timed here. Atoms count as bonded within 1.22 times the sum of their covalent radii plus 0.1 Å, and hollows of different stacking aren't told apart.", "search": "The learned potential PET-MAD began 36 scans and 80 guesses with the bonds half made, and refined the lowest, which it also tried at 24 other places. Another learned potential climbed from 32 copies of the lowest tops. DFT tried 3 of the lowest paths, and a lower one may exist. Moves between sites and conformers are taken to be faster than the step. One calculator jumped between all these structures, which is the likely cause of any warning on its trajectory's energy.", "known_errors": ["Against 15 barriers of small molecules on Ru, Rh, Ir and NiAl, derived from measurements (three are those of functionals that match molecular beams, one of them RPBE), the mean absolute error was 0.41 eV (46% of the mean size) in rev-vdW-DF2, 0.50 (55%) in r²SCAN+rVV10, 0.35 (39%) in optB88-vdW and 0.16 (18%) in RPBE. On average rev-vdW-DF2 put the 7 from the gas 0.56 eV (77%) too low, the 5 splittings on the surface 0.29 eV (31%) too low and the 3 recombinations 0.28 eV (22%) too high. In rev-vdW-DF2, 29 differences between them of over 0.2 eV (0.87 on average) were 58% off, and 86% had the right sign. So rev-vdW-DF2 missed our pass mark (0.2 eV and 25%, with differences under 50% off and 85% right in sign). RPBE met it. Trends between faces are barely tested. No measured case had a halogen, a precursor or a large ligand, or was on Mo or a silicide.", "In all 26 whole reactions that were checked against tabulated enthalpies (of metal halides, carbonyls and RuO₄), all four methods put the way from the gaseous precursor to the film too far uphill, by a mean 1.6 to 1.9 eV a molecule (47% to 57% of the mean size). Their spread doesn't show this error, and how it's shared among the steps is unknown.", "A random 162 steps were searched again on PET-MAD alone, about three times as hard and from another seed. In rev-vdW-DF2 its top was over 0.1 eV lower (about 14% of a typical barrier) in 24, and that much higher in 11. Only 10 of the lower ones were converged saddles that lead to the products, and those were at most 0.5 eV lower.", "As a test of the program alone, VASP made r²SCAN+rVV10 single points on the same structures for 1099 steps of smaller fragments without spin. Its barriers differed from our DFT code's by a mean 0.004 eV (0.6% of their mean size), and by at most 0.03."], "outcome": "The top is a saddle that was converged on DFT's forces, with a negative curvature along its mode. DFT relaxations from its two sides gave the structures before and after it. Those could stop at 0.05 eV/Å, so either may be a shelf and no true minimum.", "top_above_the_reactants_eV": {"rev-vdW-DF2": 0.01, "r²SCAN+rVV10": 0.01, "optB88-vdW": 0.0, "RPBE": -0.01, "range": "0.02 eV, of values near zero (0.01 eV without RPBE)"}, "reaction_energy_eV": {"rev-vdW-DF2": -0.19, "r²SCAN+rVV10": -0.2, "optB88-vdW": -0.2, "RPBE": -0.4, "range": "0.21 eV, 85% of their mean size (0.01 eV without RPBE)", "signs": "agree"}, "rates": {"about": "By transition-state theory, at kT/h over the highest in free energy of the top and the two sides, with no tunnelling, diffusion or count of equivalent paths. Where two fragments meet, a constant is per site, and is to be multiplied by both coverages. The adsorbate's atoms vibrate harmonically on a rigid slab, with imaginary modes and those under 50 cm⁻¹ raised to that, which understates the entropy of what is loosely bound.", "°C": [200, 300, 400], "forward": {"rev-vdW-DF2_zero_point_change_to_the_top_eV": 0.0, "rev-vdW-DF2_prefactor_over_the_top_at_300_°C_per_s": "1.4e+12", "log10_rate_constant_per_s": {"rev-vdW-DF2": [12.0, 12.0, 12.1], "r²SCAN+rVV10": [12.1, 12.1, 12.1], "optB88-vdW": [12.1, 12.1, 12.1], "RPBE": [12.2, 12.2, 12.2], "range": [0.2, 0.2, 0.1], "range_without_RPBE": [0.1, 0.1, 0.0]}}, "backward": {"rev-vdW-DF2_zero_point_change_to_the_top_eV": -0.01, "rev-vdW-DF2_prefactor_over_the_top_at_300_°C_per_s": "8.5e+11", "log10_rate_constant_per_s": {"rev-vdW-DF2": [9.9, 10.3, 10.5], "r²SCAN+rVV10": [9.8, 10.2, 10.5], "optB88-vdW": [9.9, 10.2, 10.5], "RPBE": [7.8, 8.5, 9.0], "range": [2.1, 1.8, 1.5], "range_without_RPBE": [0.1, 0.1, 0.0]}}}, "in_rev-vdW-DF2": {"apart": {"AlClI3*": "Al to 2 Al and 1 Cu; Cl to 1 Al; I to 1 Al (×3)", "AlClI2*": "Al to 1 Cu; I to 1 Al (×2)", "I*": "I to 2 Al"}, "along_the_path": {"before": {"eV_against_the_top_on_the_structures_mesh": -0.01, "parting_Al1–I4_Å": 3.0, "bonded": "Al to 2 Al and 1 Cu; Cl to 1 Al; I to 1 Al (×3)"}, "top": {"eV_against_the_top_on_the_structures_mesh": 0.0, "parting_Al1–I4_Å": 3.43, "bonded": "Al to 1 Al and 1 Cu; Cl to 1 Al; I to 1 Al (×3)"}, "after": {"eV_against_the_top_on_the_structures_mesh": -0.07, "parting_Al1–I4_Å": 4.58, "bonded": "Al to 1 Al and 1 Cu; Cl to 1 Al; I to 1 Al (×2); I to 2 Al"}}, "at_the_top": {"bonds_to_the_slab_Å": {"Al1–Cu(s)": [2.32], "Al1–Al(s)": [2.99], "Cl2–Al(s)": [2.35], "I3–Al(s)": [2.86], "I4–Al(s)": [2.64], "I5–Al(s)": [2.85]}, "own_bonds_Å": {"Al1–Cl2": 2.41, "Al1–I3": 2.73, "Al1–I5": 2.74}, "bader_charge_e": -1.24, "bader_charges_e": {"Al1": 1.72, "Cl2": -0.87, "I3": -0.69, "I4": -0.7, "I5": -0.69}, "work_function_eV": {"clean": 4.09, "with_it": 4.6}, "d_band_centre_of_the_bonded_atoms_when_clean_eV": -3.45, "largest_move_of_a_slab_atom_Å": 0.35, "wavenumbers_cm-1": "15i 24 35 41 44 57 68 92 108 110 118 156 253 255 308", "structure_Å": "Al1 0.00 0.00 2.11; Cl2 -0.54 2.33 2.40; I3 2.56 0.44 2.97; I4 0.71 -3.31 2.64; I5 -2.48 -0.85 2.91; Cu(s) 0.06 -0.27 -0.19; Al(s) -0.96 2.01 0.11; Al(s) 2.50 -0.06 0.16; Al(s) 1.02 -2.56 0.13; Al(s) -2.41 -0.48 0.09"}}, "run_times": ["a search for a fragment's poses with the learned potential PET-MAD (120 atoms): 832 s on 16 vCPUs (Intel Xeon).", "a search for a step's saddles with the learned potential PET-MAD (120 atoms): 2,185 s on 16 vCPUs (Intel Xeon).", "rev-vdW-DF2 search for a saddle and its ends in our DFT code, with the learned potential PET-MAD choosing the steps, 2 runs (120 atoms): 408 to 3,728 s each on 16 vCPUs (AMD EPYC, Intel Xeon).", "rev-vdW-DF2 relaxation of a slab in our DFT code (115 atoms): 109 s on 16 vCPUs (Intel Xeon).", "rev-vdW-DF2 single point on a slab in our DFT code, with a search for lower electronic states, 3 runs (115 to 120 atoms): 61 to 696 s each on 16 vCPUs (Intel Xeon).", "r²SCAN+rVV10 single point on a slab in our DFT code, with a search for lower electronic states, 2 runs (115 to 120 atoms): 171 to 247 s each on 16 vCPUs (AMD EPYC).", "optB88-vdW single point on a slab in our DFT code, with a search for lower electronic states, 2 runs (115 to 120 atoms): 176 to 266 s each on 16 vCPUs (Intel Xeon).", "RPBE single point on a slab in our DFT code, with a search for lower electronic states, 2 runs (115 to 120 atoms): 43 to 172 s each on 16 vCPUs (AMD EPYC, Intel Xeon).", "searches for saddles and their ends with a learned potential, and not DFT (120 atoms): 20 s on one shared H100.", "rev-vdW-DF2 force constants of an adsorbate by finite differences in our DFT code (120 atoms): 761 s on 16 vCPUs (AMD EPYC)."]}